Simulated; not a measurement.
{"formula": "Rb3VS3", "space_group": "P2_1/c", "property": "relaxed structure and formation energy", "method": {"name": "r²SCAN+rVV10", "program": "dft", "known_error": "On compounds with a large volume per atom in our tests, it missed measured formation enthalpies by 0.06 eV per atom and volumes by 1.7% on average. Its competing phases and elements may have used any of our builds. Put on one zero, their energies agreed within 0.13 meV per atom in nine of ten, but about one magnetic run in fifty ended in another state."}, "notes": ["A learned potential took the relaxation's first steps, and DFT finished it. No distortion of lower symmetry was looked for, except any that an order of spins or orbitals brings, so the crystal may be unstable against one.", "The hull is built from a list of measured and predicted phases of these elements, in the same method. Most of those were relaxed by a learned potential and then loosely by DFT, which in a few left the potential's cell as it was.", "In our tests the cohesive energies of 22 transition metals missed by 0.4 eV per atom on average, and a compound carries its elements' errors in proportion.", "A label such as Rb1 counts that element's sites, in the structure's order.", "The formation energy is relative to bcc Rb, bcc V and orthorhombic S₈.", "Our list of phases has no other structure of this formula, so none was compared.", "Without a U, the gap in r²SCAN+rVV10 of a compound with moments on an open d shell can be several times too narrow.", "r²SCAN+rVV10 can choose the wrong magnetic order, or give one to a crystal that really has none."], "values": {"formation_energy_eV_per_atom": -1.358, "energy_above_hull_meV_per_atom": 0, "cohesive_energy_eV_per_atom": 3.74, "band_gap_eV": 1.17, "gap_is_direct": true, "least_direct_gap_eV": 1.17, "density_g_per_cm3": 3.18, "volume_Å3_per_atom": 30.12, "magnetic_order": "antiferromagnetic", "kind_of_order_is_decided_in_this_method": true, "net_moment_μB_per_formula_unit": 0.0, "dimensions_of_bonding": 3, "is_polar": false, "nearest_neighbours_Å": {"V–S": 2.27, "Rb–S": 3.23}, "neighbours": {"Rb1": "5 S at 3.23 to 3.58 Å", "Rb2": "6 S (5 at 3.23 to 3.56 and 1 at 3.99 Å), 3 Rb (1 at 3.78, 1 at 3.88 and 1 at 3.89 Å) and 1 V at 3.88 Å", "Rb3": "7 S at 3.24 to 3.90 Å, 1 V at 3.57 Å and 3 Rb (1 at 3.78, 1 at 3.89 and 1 at 3.95 Å)", "V": "4 S at 2.27 to 2.33 Å and 1 V at 2.99 Å [VS₄ tetrahedron, angles 100 to 115°]", "S1 and S3": "1 V at 2.27 to 2.28 Å and 7 Rb at 3.23 to 3.99 Å", "S2": "2 V at 2.32 and 2.33 Å (80° apart) and 4 Rb at 3.23 to 3.58 Å"}, "lowest_mixture_of_other_formulas": [{"formula": "Rb4VS4", "space_group": "P4_2/nmc", "share_of_atoms": 0.643, "formation_energy_eV_per_atom": -1.354, "structure_is_from": "Alexandria"}, {"formula": "Rb2S", "space_group": "Fm-3m", "share_of_atoms": 0.214, "formation_energy_eV_per_atom": -1.227, "structure_is_from": "the Materials Project"}, {"formula": "VS", "space_group": "P6_3/mmc", "share_of_atoms": 0.143, "formation_energy_eV_per_atom": -1.338, "structure_is_from": "the Materials Project"}], "energy_above_that_mixture_meV_per_atom": -34}, "structure": {"cell": {"a": 7.908, "b": 12.934, "c": 10.309, "beta": 126.89}, "sites": [["Rb", "4e", 0.1032, 0.1398, 0.4847], ["Rb", "4e", 0.1372, 0.0757, 0.8842], ["Rb", "4e", 0.3734, 0.6853, 0.5728], ["V", "4e", 0.4392, 0.0545, 0.3495], ["S", "4e", 0.1483, 0.1578, 0.1946], ["S", "4e", 0.3644, 0.6124, 0.883], ["S", "4e", 0.3815, 0.5499, 0.2582]], "relaxed_in": "r²SCAN+rVV10", "before_relaxation": {"source": "a calculated one from the Alexandria database", "space_group": "P2_1/c", "cell": {"a": 8.051, "b": 13.314, "c": 10.527, "beta": 127.99}, "sites": [["Rb", "4e", 0.0966, 0.1449, 0.4751], ["Rb", "4e", 0.1425, 0.0633, 0.8926], ["Rb", "4e", 0.3741, 0.6963, 0.5879], ["V", "4e", 0.4439, 0.0473, 0.3588], ["S", "4e", 0.1597, 0.1514, 0.1974], ["S", "4e", 0.3595, 0.6119, 0.8841], ["S", "4e", 0.3795, 0.5373, 0.2446]]}}, "notes_on_the_results": {"notes": ["Through its 4 S, V shares an edge with 1 V. That count leaves out Rb.", "The band gap is direct, at the zone-boundary point k = (0.5, 0, 0). The valence bands are as high at a point near k = (0.06, 0, 0.11), to within 0.01 eV. Here k is in the reciprocal axes of the conventional cell."]}, "run_times": {"relaxation_and_ground_state": ["The learned potential PET-OMat, first guess at the structure, which DFT may not use (28 atoms): 8 s on 4 vCPUs (AMD EPYC).", "r²SCAN+rVV10 single point, 31 runs: from 8 s (28 atoms, 16 k-points, spin-polarised, light settings) to 77 s (28 atoms, 64 k-points, spin-polarised) on 16 vCPUs, summing to 17 min.", "r²SCAN+rVV10 relaxation, 4 runs (28 atoms, spin-polarised): from 50 s to 3.9 min (both of those: 36 k-points, 5 steps) on 16 vCPUs (Intel Xeon), summing to 7.6 min.", "r²SCAN+rVV10 single point with band energies, 2 runs (28 atoms, 48 k-points, spin-polarised): 3.0 min (bands at 48 k-points) and 4.2 min (bands at 39 k-points) on 16 vCPUs (Intel Xeon).", "Together these used 8.6 vCPU-hours."]}}